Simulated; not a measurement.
{"formula": "Sr2ScMoO6", "space_group": "P2_1/c", "property": "band gap and magnetic moments under pressure", "method": {"name": "r²SCAN+U (U = 2.7 eV on Mo), from cells of slightly less and more volume with the shape and atoms relaxed, at 0 K", "program": "dft", "known_error": "In our tests of r²SCAN on nine mostly stiff crystals without moments, the gap's dE/d ln V was on average 1.0 eV from the measured one and its dE/dP 7 meV per GPa, though a soft crystal's error per GPa can be many times that, and those tests say nothing of a magnet's slopes."}, "notes": ["The remaining notes are on the crystal's structure and ground state.", "The gap in r²SCAN+U may be too narrow, but a U on Mo or W can also open a gap in a crystal that is really a metal.", "r²SCAN+U can choose the wrong magnetic order, or give one to a crystal that really has none.", "A U can give moments to a compound with one d electron that really has none, as it does the metal SrVO₃, and VO₂, whose ions really pair."], "caution": "Some of these results are doubtful; see the notes after them.", "values": {"gap_slope_with_pressure_meV_per_GPa": -4.7, "gap_slope_with_log_volume_eV": 0.75, "least_direct_gap_slope_with_log_volume_eV": null, "log_moment_slope_with_log_volume": 0.39, "hydrostatic_bulk_modulus_GPa": 160}, "structure": {"cell": {"a": 5.652, "b": 5.655, "c": 9.889, "beta": 125.17}, "sites": [["Sr", "4e", 0.2508, 0.0213, 0.7517], ["Sc", "2a", 0, 0, 0], ["Mo", "2d", 0.5, 0, 0.5], ["O", "4e", 0.2085, 0.2055, 0.4759], ["O", "4e", 0.2591, 0.7212, 0.4725], ["O", "4e", 0.3063, 0.008, 0.255]], "relaxed_in": "r²SCAN+U (U = 2.7 eV on Mo)", "starting_structure": "a calculated one from the Alexandria database"}, "ground_state": {"method": "r²SCAN+U", "program": "dft", "energy_above_hull_meV_per_atom": 0, "band_gap_eV": 0.76, "magnetic_order": "ferromagnetic"}, "notes_on_the_results": {"notes": ["With 2% less and more volume (steps of 0.02 in ln V), and the shape and atoms relaxed, in the same magnetic order, the pressure changes by +3.35 and −3.07 GPa, which is a bulk modulus of 160 GPa. Each 1% of volume changes a by 0.31%, b by 0.37% and c by 0.31%, and the angles too.", "The r²SCAN+U gap changes by −12 meV when squeezed and by +18 meV when stretched, so dE/d ln V is 0.75 eV and dE/dP is −4.7 meV per GPa.", "The least direct gap changes by −18 meV when squeezed and by +27 meV when stretched. Those make no single slope. The squeezed side alone gives a dE/d ln V of 0.90 eV and the stretched side 1.35, and neither counts as a result.", "The integral of the spin density's size, which is 0.12 μB per atom, changes by −0.84% when squeezed and by +0.73% when stretched, so d ln m/d ln V is 0.39. The net moment doesn't change.", "A slope of under 1 eV in the volume is within the method's error, so even its sign is unsure."]}, "run_times": {"this_property": ["r²SCAN+U relaxation in a fixed cell, 9 runs (20 atoms, 150 k-points, spin-polarised): from 40 s (2 steps) to 99 s (7 steps) on 16 vCPUs (AMD EPYC), summing to 9.9 min.", "r²SCAN+U single point with band energies, 3 runs (20 atoms, 150 k-points, bands at 61 k-points, spin-polarised): 28 to 36 s each on 16 vCPUs (AMD EPYC), summing to 96 s.", "Together these used 3.1 vCPU-hours."]}}